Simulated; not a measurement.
{"formula": "ZnMn3Nb2O9", "space_group": "P3c1", "property": "band gap", "method": {"name": "HSE06, without phonons or spin–orbit coupling", "program": "dft", "known_error": "In our tests on 44 magnetic insulators of 3d metals, HSE06 missed the measured gap, mostly an edge of absorption, by 0.7 eV on average, and was usually too wide."}, "notes": ["Excitations within a partly filled d shell can absorb light far below this gap.", "The remaining notes are on the crystal's structure and ground state.", "r²SCAN+U can choose the wrong magnetic order, or give one to a crystal that really has none."], "structure": {"cell": {"a": 5.281, "c": 14.339}, "sites": [["Zn", "2a", 0, 0, 0], ["Mn", "2a", 0, 0, 0.2178], ["Mn", "2b", "1/3", "2/3", 0.1849], ["Mn", "2b", "1/3", "2/3", 0.4019], ["Nb", "2c", "2/3", "1/3", 0.0611], ["Nb", "2c", "2/3", "1/3", 0.3452], ["O", "6d", 0.0035, 0.3605, 0.289], ["O", "6d", 0.329, 0.0225, 0.6167], ["O", "6d", 0.3786, 0.0575, 0.9533]], "relaxed_in": "r²SCAN+U (U = 1.7 eV on Mn)", "starting_structure": "a calculated one from the Materials Project"}, "values": {"band_gap_eV": 3.23, "gap_type": "direct", "valence_top_at": "Γ", "conduction_bottom_at": "Γ", "least_direct_gap_eV": 3.23, "sizes_of_the_largest_moments_within_atomic_spheres_μB": {"Mn": 4.22}}, "ground_state": {"method": "r²SCAN+U", "program": "dft", "energy_above_hull_meV_per_atom": 11, "band_gap_eV": 2.26, "magnetic_order": "ferrimagnetic"}, "notes_on_the_results": {"notes": ["Both edges belong to the majority spin."]}, "run_times": {"this_property": ["HSE06 single point with band energies (30 atoms, 36 k-points, bands at 5 k-points, spin-polarised): 3.5 min on 16 vCPUs (AMD EPYC)."]}}